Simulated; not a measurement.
{"formula": "SrGaH5", "space_group": "Pnma", "property": "electric field gradients and quadrupole couplings", "method": {"name": "r²SCAN", "program": "dft", "known_error": "In our tests on 74 crystals, 83 quadrupole couplings of various elements lay typically 10% from the measured ones, and within 25% four times in five, though small ones can be far off."}, "notes": ["The gradients are for atoms at rest. Vzz is the tensor's principal value of largest size. A coupling is the size of eQVzz/h, for the isotope's tabulated quadrupole moment Q (Stone, IAEA, INDC(NDS)-0833, 2021). A site's number counts its element's sites in the structure's order.", "Our tests had no ²H.", "The remaining notes are on the crystal's structure and ground state.", "The gap in r²SCAN is typically 20 to 30% too narrow, by our tests."], "values": {"sites": {"Sr": {"Vzz_1e21_V_per_m2": 3.44, "asymmetry": 0.54, "isotope": "87Sr", "quadrupole_coupling_size_MHz": 25.4, "highest_NQR_line_MHz": 4.13}, "Ga": {"Vzz_1e21_V_per_m2": -0.97, "asymmetry": 0.36, "Vzz_axis": "at 81° to the line to its nearest atom, an H", "isotope": "69Ga", "quadrupole_coupling_size_MHz": 4.02, "highest_NQR_line_MHz": 2.06}, "H1": {"Vzz_1e21_V_per_m2": -0.24, "asymmetry": 0.07, "isotope": "2H", "quadrupole_coupling_size_MHz": 0.016, "highest_NQR_line_MHz": 0.013}, "H2": {"Vzz_1e21_V_per_m2": 1.03, "asymmetry": 0.26, "isotope": "2H", "quadrupole_coupling_size_MHz": 0.071, "highest_NQR_line_MHz": 0.058}, "H3": {"Vzz_1e21_V_per_m2": 0.94, "asymmetry": 0.04, "isotope": "2H", "quadrupole_coupling_size_MHz": 0.065, "highest_NQR_line_MHz": 0.049}, "H4": {"Vzz_1e21_V_per_m2": 1.06, "asymmetry": 0.29, "isotope": "2H", "quadrupole_coupling_size_MHz": 0.073, "highest_NQR_line_MHz": 0.06}}}, "structure": {"cell": {"a": 8.53, "b": 4.708, "c": 8.775}, "sites": [["Sr", "4c", 0.0065, 0.25, 0.1839], ["Ga", "4c", 0.1647, 0.25, 0.5835], ["H", "4c", 0.023, 0.25, 0.9118], ["H", "4c", 0.2159, 0.25, 0.41], ["H", "4c", 0.479, 0.25, 0.9028], ["H", "8d", 0.2253, 0.5235, 0.6691]], "relaxed_in": "r²SCAN", "starting_structure": "a calculated one from the Materials Project"}, "ground_state": {"method": "r²SCAN", "program": "dft", "energy_above_hull_meV_per_atom": 24, "magnetic_order": "none"}, "notes_on_the_results": {"notes": ["By Löwdin's projections, Ga's p orbital along the axis of Vzz holds 0.71 electrons, and the two across it 0.64 each on average. These counts move charge from anions to cations, so they compare only between sites with like neighbours, and to about 0.03 electron. In our tests an imbalance of under 0.2 electron followed the gradient poorly."]}, "run_times": {"this_property": ["r²SCAN single point with electric field gradients (28 atoms, 108 k-points): 6 s on 16 vCPUs (AMD EPYC).", "r²SCAN single point (28 atoms, 108 k-points): 9 s on 16 vCPUs (AMD EPYC).", "Together these used 4.0 vCPU-minutes."]}}